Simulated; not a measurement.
{"formula": "CaIn2S4", "space_group": "Cccm", "property": "relaxed structure and formation energy", "method": {"name": "r²SCAN", "program": "dft", "known_error": "On compounds other than oxides and halides in our tests, it missed measured formation enthalpies by 0.06 eV per atom and volumes by 1.6% on average. Its competing phases and elements may have used any of our builds. Put on one zero, their energies agreed within 0.13 meV per atom in nine of ten, but about one magnetic run in fifty ended in another state."}, "notes": ["A learned potential took the relaxation's first steps, and DFT finished it. No distortion of lower symmetry was looked for, except any that an order of spins or orbitals brings, so the crystal may be unstable against one.", "The hull is built from a list of measured and predicted phases of these elements, in the same method. Most of those were relaxed by a learned potential and then loosely by DFT, which in a few left the potential's cell as it was.", "A label such as S1 counts that element's sites, in the structure's order.", "The formation energy is relative to fcc Ca, tetragonal In and orthorhombic S₈.", "The gap in r²SCAN is typically 20 to 30% too narrow, by our tests."], "structure": {"cell": {"a": 6.544, "b": 10.208, "c": 10.259}, "sites": [["Ca", "4a", 0, 0, 0.25], ["In", "8l", 0.0036, 0.2813, 0], ["S", "8k", 0.25, 0.25, 0.1818], ["S", "8l", 0.2117, 0.9292, 0]], "relaxed_in": "r²SCAN", "before_relaxation": {"source": "a calculated one from the Open Quantum Materials Database", "space_group": "Cccm", "cell": {"a": 6.572, "b": 10.255, "c": 10.293}, "sites": [["Ca", "4a", 0, 0, 0.25], ["In", "8l", 0.0031, 0.2806, 0], ["S", "8k", 0.25, 0.25, 0.1825], ["S", "8l", 0.2109, 0.93, 0]]}}, "values": {"formation_energy_eV_per_atom": -1.21, "energy_above_hull_meV_per_atom": 41, "cohesive_energy_eV_per_atom": 3.88, "band_gap_eV": 2.61, "gap_is_direct": false, "least_direct_gap_eV": 2.73, "density_g_per_cm3": 3.86, "volume_Å3_per_atom": 24.47, "magnetic_order": "none", "dimensions_of_bonding": 3, "is_polar": false, "nearest_neighbours_Å": {"In–S": 2.43, "Ca–S": 3.0}, "neighbours": {"Ca": "8 S (4 at 3.00 and 4 at 3.11 Å)", "In": "4 S (1 at 2.43, 2 at 2.49 and 1 at 2.57 Å) [InS₄, with angles of 95, 97, 104 and 126°]", "S1": "2 In at 2.49 Å (83° apart) and 2 Ca at 3.11 Å", "S2": "2 In at 2.43 and 2.57 Å (85° apart) and 2 Ca at 3.00 Å"}, "shortest_distances_of_other_pairs_Å": {"In–In": 3.29, "Ca–In": 3.85}, "lowest_mixture_of_other_formulas": [{"formula": "In2S3", "space_group": "I4_1/amd", "share_of_atoms": 0.714, "formation_energy_eV_per_atom": -0.767, "structure_is_from": "the Materials Project"}, {"formula": "CaS", "space_group": "Fm-3m", "share_of_atoms": 0.286, "formation_energy_eV_per_atom": -2.461, "structure_is_from": "the Materials Project"}], "energy_above_that_mixture_meV_per_atom": 41}, "measured": ["Measured on CaIn2S4 (Fd-3m): band gap 1.98 eV.", "Measured on CaIn2S4 (spinel, Fd-3m): density 4.198 g/cm³ (X-ray density).", "Measured on CaIn2S4 (spinel, Fd-3m): density 4.1 g/cm³.", "Measured on CaIn2S4 (Fd-3m): optical gap 2.03 eV (powder, direct, hydrothermal microspheres, UV-Vis DRS Tauc plot).", "Measured on CaIn2S4 (Fd-3m): volume 22.33 Å³/atom (diffraction)."], "notes_on_the_results": {"notes": ["Through its 8 S, Ca shares edges with 2 Ca and 4 In, and corners with 4 Ca and 8 In. Through its 4 S, In shares edges with 2 Ca and 2 In, and corners with 4 Ca.", "Another structure of this formula, one from the Materials Project in space group Imma, lies 4 meV per atom above the crystal, which counts as a tie, and has nearly the same volume.", "The relaxed crystal is itself among the listed phases, one from OQMD.", "No moments survive from a start with parallel spins.", "The band gap is indirect, from a point near k = (0, 0, 0.39) to Γ. At their nearest, the two edges' k-points lie 0.24 Å⁻¹ apart. The least direct gap lies at Γ. Here k is in the reciprocal axes of the conventional cell."]}, "run_times": {"relaxation_and_ground_state": ["The learned potential PET-MAD, first guess at the structure, which DFT may not use (14 atoms): 16 s on 4 vCPUs (AMD EPYC).", "r²SCAN single point, 2 runs (14 atoms): 14 s (32 k-points, spin-polarised) and 15 s (108 k-points) on 4 vCPUs (AMD EPYC).", "r²SCAN relaxation (14 atoms, 32 k-points, 5 steps): 17 s on 4 vCPUs (AMD EPYC).", "r²SCAN single point with band energies (14 atoms, 32 k-points, bands at 55 k-points): 9 s on 16 vCPUs (AMD EPYC).", "r²SCAN single point with band energies, 2 runs (14 atoms, 32 k-points): 10 s (bands at 7 k-points) and 11 s (bands at 22 k-points) on 4 vCPUs (AMD EPYC).", "Together these used 7.9 vCPU-minutes."]}}